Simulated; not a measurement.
{"formula": "Fr4NpF10", "space_group": "I4/m", "property": "refractive index and optical absorption", "method": {"name": "r²SCAN by independent particles, moved to HSE06's gap, without excitons, local fields, phonons or spin–orbit coupling", "program": "dft", "known_error": "We have no test on magnets, and in our tests on 54 other crystals with direct gaps over 1.2 eV, it missed the refractive index measured below the gap by 3% on average."}, "notes": ["Spin–orbit coupling, which is left out, splits a partly filled f shell, and may change the gap and this spectrum markedly.", "The onsets share the error of HSE06's gap. We have no test on such magnets, and in our tests on four magnetic dioxides of actinides HSE06 missed the measured gap by 0.3 eV on average.", "Coordinates of k are in the reciprocal axes of the conventional cell.", "The remaining notes are on the crystal's structure and ground state.", "Nearly all the compounds of Fr from which the hull is built are copies of like elements' compounds, so a missing competing phase is likelier than usual.", "A partly filled 5f shell has several states in r²SCAN, and a calculation can end in one that is up to 0.1 eV per atom above the lowest, with another gap and another ranking of the magnetic orders.", "The ground state's moments on neptunium are the spins alone, without the orbital moments that spin–orbit coupling brings. The real moments on neptunium, and their order, may be quite different, or they may vanish.", "r²SCAN puts the filled 5f levels of neptunium too high and the empty ones too low, so the real gap may be much wider than r²SCAN's, as it was by 1.5 to 2 eV in our tests of three dioxides.", "With spin–orbit coupling a gap in r²SCAN is usually too narrow, so it needn't be nearer the real one than the gap without.", "r²SCAN can choose the wrong magnetic order, or give one to a crystal that really has none."], "caution": "Some of these results are doubtful; see the notes after them.", "structure": {"cell": {"a": 10.389, "c": 6.904}, "sites": [["Fr", "8h", 0.1966, 0.4046, 0], ["Np", "2a", 0, 0, 0], ["F", "4d", 0, 0.5, 0.25], ["F", "16i", 0.078, 0.1471, 0.1779]], "relaxed_in": "r²SCAN", "starting_structure": "a guess, made by putting other elements into another crystal's structure, with its cell estimated from like compounds, by learned potentials and a fit to DFT's volumes"}, "values": {"refractive_index_at_long_wavelengths": 1.69, "electronic_permittivity": 2.85, "refractive_index_at_589_nm": 1.46, "refractive_index_at_589_nm_by_polarisation": {"across c": 1.5, "along c": 1.37}, "birefringence_at_long_wavelengths": 0.058, "birefringence_at_589_nm": 0.213, "abbe_number": null, "onset_of_direct_absorption_at_1_per_μm_eV": 1.75, "onset_above_band_gap_eV": 0.0, "onset_of_direct_absorption_at_10_per_μm_eV": 1.77, "direct_absorption_at_589_nm_per_μm": 0.039, "efficiency_of_an_ideal_solar_cell_0.5_μm_thick_by_direct_absorption_percent": 13.7}, "ground_state": {"method": "r²SCAN", "program": "dft", "energy_above_hull_meV_per_atom": 0, "magnetic_order": "ferromagnetic", "kind_of_order_is_decided_in_this_method": false}, "notes_on_the_results": {"notes": ["Every transition is moved up by 1.22 eV, which makes the least direct gap 1.75 eV, as in HSE06. That is also its band gap.", "The transition across r²SCAN's least direct gap, at a point near k = (0, 0, 0.58), is weak: its Kane energy 2|p|²/m is 0.01 eV, as a mean over polarisations. Several states lie at each end, and the Kane energy is summed over those at one end. No transition at that point up to 3.0 eV higher has a mean Kane energy of 1 eV. But absorption is strong just above that gap, so the transition across the least direct gap doesn't describe the edge.", "Up to 9 eV, the mean ε₂, smoothed by 0.1 eV, has 9 peaks, of which the lowest in energy and the most prominent are 2.0 at 1.8 eV, 1.1 at 2.6 eV, 1.8 at 5.1 eV and 1.6 at 6.4 eV.", "Light of 589 nm lies above the direct gap, so the index there is the real part of a complex one, which we haven't tested and which can change fast with the wavelength. The mean index rises by 0.5847 from 656 to 486 nm, for an Abbe number of 0.8, which doesn't count, since the crystal absorbs at or near those wavelengths.", "Sunlight (AM1.5G) offers 21.0 mA/cm² above the band gap of 1.75 eV, of which a film 500 nm thick on a mirror, with no reflection at its front, absorbs 10.4. With only the radiative loss of a perfect absorber with that gap, a film's efficiency would be 13.7%. That is as uncertain as the absorption near the edge.", "The shift exceeds the gap that it corrects, so the strength of the absorption near the edge is uncertain. Where that absorption is strong, the index is uncertain too, even at long wavelengths. In a magnet one shift for all transitions is crude, and those within an ion's own shell, which colour many such crystals, are missing. Its magnetic order, with its orbitals, has less symmetry than the given structure, and so adds to any difference between polarisations. Domains, or warmth, would average that part out. With Np, spin–orbit coupling could lower the edge by anything from almost nothing to about 1.2 eV, and no value from this spectrum is corrected for that. If p, d or f levels of Np form a band edge, spin–orbit coupling mixes them, which can brighten a weak or forbidden transition, though not one that parity forbids. r²SCAN misplaces the f levels of Np, so the transitions from or to them are unreliable.", "The order of its spins splits polarisations that the given structure makes alike, so the spread of the onsets is unsure, and the birefringence may owe something to that order.", "The remaining notes are on the crystal's structure and ground state.", "The magnetic order is undecided, since the lowest states are too close to rank with confidence."]}, "run_times": {"this_property": ["HSE06 single point with band energies, 2 runs (15 atoms, 3×3×3 k-mesh, bands at 7 k-points, spin-polarised): 13 to 17 min each on 32 vCPUs (Intel Xeon).", "PBEsol+U single point, 2 runs (15 atoms, 12 k-points, spin-polarised): 37 to 38 s each on 4 vCPUs (Intel Xeon).", "PBEsol+U search for the lowest filling of the orbitals (15 atoms, 12 k-points, spin-polarised, light settings): 4.3 min on 4 vCPUs (Intel Xeon).", "r²SCAN single point with independent-particle optics, 2 runs (15 atoms, 108 k-points, spin-polarised): 61 s (1 k-point for the optics, 35 empty bands) and 17 min (81 empty bands, k·p interpolation between the k-points) on 16 vCPUs.", "Together these used 21 vCPU-hours."]}}